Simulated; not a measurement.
{"formula": "ZrGa2", "space_group": "Cmmm", "property": "plasma frequency and Fermi velocity", "method": {"name": "r²SCAN", "program": "The DFT code and BoltzTraP2 26.3.1", "known_error": "In our tests on 28 metals, its plasma frequencies missed the measured ones by 13% in the median and were mostly too high, most of all in the magnets Fe and FeSn, at 1.7 and 2.6 times the measured."}, "notes": ["BoltzTraP2 interpolated the bands from 2244 irreducible k-points. The sums over the Fermi surface are at 300 K, without spin–orbit coupling. The plasma frequency is Drude's, unscreened. All electrons are taken to have one mean free path λ, which isn't calculated. Correlations that make electrons heavier are left out.", "The remaining notes are on the crystal's structure and ground state.", "A real form can lie above another if it is made at high pressure or temperature. DFT can also misrank two forms, as r²SCAN puts rutile above anatase, and hcp Co above bcc."], "structure": {"cell": {"a": 3.986, "b": 12.917, "c": 4.127}, "sites": [["Zr", "4i", 0, 0.3508, 0], ["Ga", "2a", 0, 0, 0], ["Ga", "2c", 0.5, 0, 0.5], ["Ga", "4j", 0, 0.1788, 0.5]], "relaxed_in": "r²SCAN", "starting_structure": "a measured one from the Crystallography Open Database"}, "values": {"plasma_frequency_eV": 4.16, "rms_fermi_velocity_1e5_m_per_s": 6.25, "resistivity_times_mean_free_path_1e-16_ohm_m2": 18.6, "lowest_plasma_frequency_eV": 3.45, "highest_plasma_frequency_eV": 4.53, "resistivity_times_mean_free_path_along_best_axis_1e-16_ohm_m2": 14.5, "resistivity_times_mean_free_path_along_worst_axis_1e-16_ohm_m2": 27.1}, "ground_state": {"method": "r²SCAN", "program": "dft", "energy_above_hull_meV_per_atom": 26, "magnetic_order": "none"}, "notes_on_the_results": {"notes": ["The plasma frequency is 4.53 eV along a, 4.43 along b and 3.45 along c, with a root mean square of 4.16.", "The resistivity times λ is 14.5 × 10⁻¹⁶ Ω m² along a, 18.0 along b and 27.1 along c, with a harmonic mean of 18.6.", "The remaining notes are on the crystal's structure and ground state.", "The crystal lies 26 meV per atom above another structure of this formula, one from our own calculations in space group Imma."]}, "run_times": {"this_property": ["r²SCAN single point with band energies (6 atoms, 400 k-points, bands at 132 k-points): 17 s on 4 vCPUs (AMD EPYC).", "r²SCAN single point with band energies, 6 runs (6 atoms, 400 k-points): from 4 s (bands at 320 k-points) to 27 s (bands at 2,244 k-points) on 16 vCPUs, summing to 61 s.", "BoltzTraP2, band interpolation and Boltzmann transport, 4 runs (6 atoms, 3 bands): from 8 s (335 irreducible k-points) to 28 s (2,244 irreducible k-points) on 4 vCPUs, summing to 53 s.", "Together these used 21 vCPU-minutes."]}}